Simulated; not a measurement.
{"formula": "Mg2Co5P3", "space_group": "Cmc2_1", "property": "Bader charges", "method": {"name": "r²SCAN, with Bader's analysis of the density", "program": "our DFT code", "known_error": "In our tests on over 100 crystals, our DFT code's and VASP's mean charges of an element differed by 0.01 e in the median, and by about 0.3 e at most, in perchlorates, where our DFT code's match a calculation with all the electrons."}, "notes": ["Sites are numbered by element in the order of the structure's list, and are given only where an element's atoms differ by 0.05 e or more.", "A Bader charge is not an oxidation state: in a salt it's usually smaller, and in an alloy it also counts how the atoms share the space.", "Our own script averages the atoms' charges, and gives any maximum of the density on a bond between two like atoms of a non-metal or metalloid to those atoms.", "Electrons between the atoms, as in an electride, count as an atom's unless the density has a maximum there.", "The remaining notes are on the crystal's structure and ground state.", "r²SCAN puts the magnetic metals Cr, Fe and Co too low in energy beside many of their compounds, so one that has been made can seem unstable, most of all where that element is among its competing phases.", "r²SCAN can give a metal moments that are too large, or that the real one lacks, and can choose the wrong order."], "caution": "The crystal's structure or ground state is in some doubt; see the notes after the results.", "structure": {"cell": {"a": 3.689, "b": 21.768, "c": 5.937}, "sites": [["Mg", "4a", 0, 0.0208, 0.001], ["Mg", "4a", 0, 0.3259, 0], ["Co", "4a", 0, 0.0946, 0.3717], ["Co", "4a", 0, 0.2077, 0.8073], ["Co", "4a", 0, 0.2096, 0.2184], ["Co", "4a", 0, 0.3714, 0.5235], ["Co", "4a", 0, 0.4427, 0.1596], ["P", "4a", 0, 0.1096, 0.7425], ["P", "4a", 0, 0.2704, 0.5136], ["P", "4a", 0, 0.454, 0.7865]], "relaxed_in": "r²SCAN", "starting_structure": "a calculated one from the Alexandria database"}, "values": {"mean_charges_e": {"Mg": 1.65, "Co": -0.1, "P": -0.94}, "charges_of_unlike_sites_e": {"Co1": -0.28, "Co2": -0.06, "Co3": -0.15, "Co4": 0.22, "Co5": -0.2, "P1": -0.96, "P2": -0.73, "P3": -1.12}, "mean_basin_volumes_Å3": {"Mg": 5.0, "Co": 12.2, "P": 16.1}}, "ground_state": {"method": "r²SCAN", "program": "our DFT code", "energy_above_hull_meV_per_atom": 119, "magnetic_order": "antiferromagnetic", "kind_of_order_is_decided_in_this_method": false}, "notes_on_the_results": {"notes": ["The remaining notes are on the crystal's structure and ground state.", "The magnetic order is undecided, since the lowest states are too close to rank with confidence."]}, "run_times": {"this_property": ["Our DFT code, r²SCAN single point with Bader charges (40 atoms, 240 k-points, spin-polarised): 16 min on 16 vCPUs (Intel Xeon)."]}}